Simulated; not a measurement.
{"formula": "SrAl2O4", "space_group": "P6_3", "property": "point defect", "of": {"defect": "interstitial O"}, "method": {"name": "HSE06 supercell at one k-point, with the atoms held where r²SCAN left them after a search in PBEsol, and corrected for its size", "program": "VASP 6.6.1, with our DFT code for the band gap and the permittivities, and pydefect 0.10.1 for the correction"}, "notes": ["Charges from 0 to −2 were calculated, in a supercell of 126 atoms whose images lie 12.2 Å apart. There, at one mean-value k-point, away from Γ, VASP relaxed nine defect structures with PBEsol, and then, with r²SCAN, the best at each charge that the defect held. A relaxation stops, often at its first step in the second functional, once it is predicted to gain under 4 meV more in the first or 8 meV in the second, and that gain is counted. One that runs out of steps may have up to 50 meV left. The size correction (after Kumagai and Oba) uses a static permittivity of 10.0 to 10.1 by axis.", "Each charge's spin was chosen at a k-point that splits degenerate levels, and in PBEsol unless another came close there, so a higher one may be the true one. Only its likeliest places were calculated, so a lower one may have been missed. Only the nearest neighbours are listed, so longer bonds may be left out.", "The remaining notes are on the crystal's structure and ground state.", "A real form can lie above another if it is made at high pressure or temperature. DFT can also misrank two forms, as r²SCAN puts rutile above anatase, and hcp Co above bcc.", "The gap in r²SCAN is typically 20 to 30% too narrow, by our tests."], "caution": "Some of these results are doubtful; see the notes after them.", "structure": {"cell": {"a": 8.905, "c": 8.401}, "sites": [["Sr", "2a", 0, 0, 0], ["Sr", "2b", "1/3", "2/3", 0.0163], ["Sr", "2b", "1/3", "2/3", 0.478], ["Al", "6c", 0.016, 0.3391, 0.3122], ["Al", "6c", 0.0201, 0.3364, 0.7045], ["O", "6c", 0.0935, 0.5514, 0.2397], ["O", "6c", 0.0948, 0.3677, 0.5079], ["O", "6c", 0.1113, 0.231, 0.2202], ["O", "6c", 0.2081, 0.418, 0.8214]], "relaxed_in": "r²SCAN", "starting_structure": "a calculated one from the Materials Project"}, "values": {"host_band_gap_eV": 5.83, "stable_charges": [0, -1, -2], "further_charges_may_be_stable": true, "transition_levels": [{"charges": "0/-1", "above_valence_band_eV": 2.68, "below_conduction_band_eV": 3.15}, {"charges": "-1/-2", "above_valence_band_eV": 2.89, "below_conduction_band_eV": 2.94}]}, "ground_state": {"method": "r²SCAN", "program": "our DFT code", "energy_above_hull_meV_per_atom": 7, "magnetic_order": "none"}, "notes_on_the_results": {"notes": ["VASP then ran HSE06 on three of the defect's structures and on the perfect cell, with the atoms held. Those are the states that were stable in r²SCAN or might become so, and the hybrid hasn't tested any other charge. The valence-band top is the perfect cell's highest level, moved by r²SCAN's step from its k-point to the true top, and the gap of 5.8 eV is HSE06's by our DFT code.", "As the Fermi level rises through the gap, the defect's charge goes from 0 to −1, then −2. (0/−1) lies 2.68 eV above the valence-band top and 3.15 eV below the conduction-band bottom. (−1/−2) lies 2.89 eV above the valence-band top and 2.94 eV below the conduction-band bottom. No positive state was found to be stable in the gap.", "Counting from the valence-band top, the study from r²SCAN's energies, in the same gap, has (0/−1) at 2.51 eV; (−1/−2) at 2.99 eV.", "At a charge of −2, it has 2 Al at 1.82 to 1.89 Å and 2 Sr at 2.40 to 2.50 Å, and one O atom has moved 0.9 Å away from it. At a charge of −1, with one unpaired electron and 71% of the atoms' spin on one O, it has 1 Al at 1.86 Å, 1 O at 2.16 Å and 2 Sr at 2.62 Å, and one O atom has moved 0.8 Å away from it. At a charge of 0, it has 1 O at 1.55 Å and 1 Al at 1.87 Å.", "At a charge of 0, HSE06 leaves a force of 1.1 eV/Å, net of any in the perfect cell, on an atom, so that state might gain up to some tenths of an eV by relaxing.", "No run was made at a positive charge, since the search stops where PBEsol shows no level of the defect's own for more holes, so such a state isn't ruled out.", "The charge −1 is stable by only 0.10 eV, which is within this method's error, so it may not be stable at all. HSE06 often makes so wide a gap too narrow, by a few tenths of an eV or, in the widest, by over 2 eV, so levels may lie further from one edge or both than is given, and one just inside the true gap may be missed.", "The remaining notes are on the crystal's structure and ground state.", "The crystal lies 7 meV per atom above another structure of this formula, a measured one (COD 2002284) in space group P2_1."], "on_the_method": {"known_error": "This sort of defect wasn't checked systematically, but donors' levels deeper than 0.1 eV were 0.3 eV from measured ones on average, and anion vacancies' 0.5 eV."}}, "run_times": {"this_property": ["Our DFT code, r²SCAN single point (42 atoms, 3×3×3 k-mesh): 24 s on 4 vCPUs (AMD EPYC).", "Our DFT code, HSE06 single point (42 atoms, 3×3×3 k-mesh): 2.6 min on 16 vCPUs (AMD EPYC).", "Our DFT code, r²SCAN single point with band energies (42 atoms, 4×4×4 k-mesh, bands at 4 k-points): 15 s on 16 vCPUs (AMD EPYC).", "Our DFT code, r²SCAN DFPT Γ-point phonons, permittivity and Born charges with their ground state (42 atoms, 3×3×3 k-mesh, further k-points of its own for the field's response): 3.4 min on 16 vCPUs (AMD EPYC).", "pydefect, finite-size charge corrections, 8 runs: 2 to 3 s each on 4 vCPUs (AMD EPYC), summing to 18 s.", "Its runs, timed or not, include those on the perfect crystal, and the semilocal search for the defect's structures."]}}